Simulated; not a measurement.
{"formula": "YPd4In", "space_group": "F-43m", "property": "plasma frequency and Fermi velocity", "method": {"name": "r²SCAN", "program": "The DFT code and BoltzTraP2 26.3.1", "known_error": "In our tests on 28 metals, its plasma frequencies missed the measured ones by 13% in the median and were mostly too high, most of all in the magnets Fe and FeSn, at 1.7 and 2.6 times the measured."}, "notes": ["BoltzTraP2 interpolated the bands from 72 irreducible k-points. The sums over the Fermi surface are at 300 K, without spin–orbit coupling. The plasma frequency is Drude's, unscreened. All electrons are taken to have one mean free path λ, which isn't calculated. Correlations that make electrons heavier are left out."], "structure": {"cell": {"a": 7.55}, "sites": [["Y", "4a", 0, 0, 0], ["Pd", "16e", 0.6245, 0.6245, 0.6245], ["In", "4c", 0.25, 0.25, 0.25]], "relaxed_in": "r²SCAN", "starting_structure": "a calculated one from the Alexandria database"}, "values": {"plasma_frequency_eV": 3.59, "rms_fermi_velocity_1e5_m_per_s": 4.33, "resistivity_times_mean_free_path_1e-16_ohm_m2": 17.9}, "ground_state": {"method": "r²SCAN", "program": "dft", "energy_above_hull_meV_per_atom": 96, "magnetic_order": "none"}, "notes_on_the_results": {"notes": ["On their own k-mesh, these sums have 0.47 states per eV and atom at the Fermi level."]}, "run_times": {"this_property": ["r²SCAN single point with band energies, 3 runs (6 atoms, 432 k-points): from 11 s (bands at 35 k-points) to 67 s (bands at 320 k-points) on 4 vCPUs (Intel Xeon), summing to 99 s.", "BoltzTraP2, band interpolation and Boltzmann transport, 2 runs (6 atoms, 7 bands): 5 s (35 irreducible k-points) and 5 s (72 irreducible k-points) on 4 vCPUs (AMD EPYC).", "Together these used 7.3 vCPU-minutes."]}}